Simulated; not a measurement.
{"material": "amorphous Ge₂₁Sb₁₈Se₆₁", "family": "chalcogenide glasses", "design": {"Ge": 21, "As": 0, "Sb": 18, "Si": 0, "Ga": 0, "chalcogens": {"Se": 100}}, "nominal_atomic_percent": {"Ge": 21, "Sb": 18, "Se": 61.0}, "method": "A learned potential (a NEP fitted to r²SCAN-D3) cooled 16 melts of about 400 atoms from 1400 K at 0.5 K/ps in LAMMPS. The melts were cooled under 0.1 GPa, which was then released. The densities and neighbours are the potential's, at 300 K, over the 16 that stayed amorphous. The mean coordination counts an atom's neighbours, which lie within 1.18 times the sum of the covalent radii. The neighbours are counted in the same way. The rest are means over small cells, which the potential quenched faster. r²SCAN-D3 in the DFT code relaxed the atoms without spin, in a cell whose volume the potential had set, and HSE06 was run on the result. A gap lies between a cell's highest filled and lowest empty levels at Γ. The gap without tail states leaves about four orbitals per hundred atoms out of each band. The formation energy is from the elements' crystals, with no correction. The quench is many orders of magnitude faster than any real melt's, and the glass has no hydrogen or pores, so a deposited film may be denser or lighter. This composition may crystallise or unmix when it is really melted. In tests r²SCAN-D3 lowered the potential's resting cells by 20 to 75 meV/atom, so the potential's structures are approximate.", "check_against_measurements": {"summary": "This method's density was compared with 44 bulk chalcogenide glasses. It was 5% low on average and 12% low at worst, and a change between any two was off by 4.4% (root mean square). Between like glasses of one series it did no better than keeping the volume of an atom constant. The error follows the composition, for a reason that is unchecked. Ge–As–Se glasses with at most 25% Ge and at least 60% Se were 6 to 10% too light and GeS₂ 12%, while selenides with 33 to 40% Ge were within 2%, glasses with Ga within about 3%, and tellurides 0 to 5% too light. The number density is the same quantity over the known mean mass, so it has the same errors. No deposited film was compared, and nor was any gap, formation energy or coordination number.", "properties": {"density": {"bar": "met", "least_change_taken_as_resolved": "13%"}, "number density": {"bar": "met", "least_change_taken_as_resolved": "13%"}}}, "density_g_per_cm3": {"mean": 4.618, "standard_error": 0.012}, "atoms_per_nm3": {"mean": 32.584, "standard_error": 0.085}, "mean_coordination": {"mean": 2.687, "standard_error": 0.004}, "formation_energy_ev_per_atom": {"mean": -0.185, "standard_error": 0.004}, "r2scan_gap_ev": {"mean": 0.876, "standard_error": 0.108}, "r2scan_gap_without_tail_states_ev": {"mean": 1.602, "standard_error": 0.042}, "hse06_gap_ev": {"mean": 1.238, "standard_error": 0.132}, "hse06_gap_without_tail_states_ev": {"mean": 2.054, "standard_error": 0.041}, "each_glass_density_g_per_cm3": [4.559, 4.622, 4.655, 4.599, 4.619, 4.726, 4.623, 4.52, 4.63, 4.625, 4.608, 4.616, 4.62, 4.685, 4.614, 4.56], "neighbours": {"Ge": {"Ge": {"number": 0.048, "distance_angstrom": 2.508}, "Sb": {"number": 0.044, "distance_angstrom": 2.769}, "Se": {"number": 3.756, "distance_angstrom": 2.416}}, "Sb": {"Ge": {"number": 0.051, "distance_angstrom": 2.769}, "Sb": {"number": 0.102, "distance_angstrom": 2.963}, "Se": {"number": 2.951, "distance_angstrom": 2.672}}, "Se": {"Ge": {"number": 1.293, "distance_angstrom": 2.416}, "Sb": {"number": 0.871, "distance_angstrom": 2.672}, "Se": {"number": 0.001, "distance_angstrom": 2.367}}}, "small_cells": {"asked": 6, "relaxed": 6, "with_hse06": 6, "whose_relaxation_ended_early": 0, "with_crystalline_order": 0}, "run_times": ["a learned potential's quench at 0.5 K/ps in LAMMPS, 4 melts to a run, 4 runs (400 atoms): 5,082 to 5,350 s each on 4 vCPUs (AMD EPYC).", "a learned potential's quench of 6 small cells in LAMMPS (80 atoms): 218 s on 4 vCPUs (AMD EPYC).", "r²SCAN-D3 relaxation, 6 runs (77 to 80 atoms): 110 to 414 s each on 16 vCPUs (AMD EPYC, Intel Xeon).", "r²SCAN-D3 single point, 6 runs (77 to 80 atoms): 9 to 35 s each on 16 vCPUs (AMD EPYC, Intel Xeon).", "HSE06 single point, 6 runs (77 to 80 atoms): 26 to 93 s each on 16 vCPUs (AMD EPYC, Intel Xeon)."]}